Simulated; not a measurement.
{"formula": "YRhCu4", "space_group": "F-43m", "property": "orbital make-up of the electronic states", "method": {"name": "r²SCAN, with Löwdin's projections of the states", "program": "our DFT code", "known_error": "In our tests on 61 crystals, our DFT code and VASP agreed within 0.05 eV on a centre and 1 point on a share nine times in ten, but another choice of orbitals often changes a share by 10 to 60% of itself, and typically moves a centre by 0.1 eV, or by 0.3 for an early metal's d and 0.7 for a metal's p."}, "notes": ["Our DFT code projects the states on free atoms' orbitals, made orthogonal by Löwdin's method, and our own script averages over energy, so counts and shares are approximate.", "A shell's centre is the mean energy of the middle 80% of its filled states, over all its element's atoms, and its marks are the means around their 10% and 90% points. Its count includes its share of the bonds, so a formally empty shell has one too.", "Energies are from the Fermi level, and states are counted down to −12 eV, or −17 for Y 4d. A shell may have gaps between its marks, so its centre is a mean and needn't be a level. Weight in a distant band can pull a mark far out, and the centre too.", "Densities of states are of both spins, and are converged to about 5%, except beside narrow peaks and in dips. Those at the Fermi level are averaged over about 0.1 eV, so beside a steep edge they take in its tail.", "The rest of the states lies in shells that aren't named, such as most elements' outer s, or in no orbital, as between the atoms. Most metals' empty p shells aren't projected on, so their neighbours' counts and shares take in part of that weight.", "The d shell of Y is wide enough to take in part of the neighbours' states, so its weight in the filled states and at the Fermi level can be too high."], "structure": {"cell": {"a": 6.973}, "sites": [["Y", "4a", 0, 0, 0], ["Rh", "4c", 0.25, 0.25, 0.25], ["Cu", "16e", 0.6239, 0.6239, 0.6239]], "relaxed_in": "r²SCAN", "starting_structure": "a calculated one from the Alexandria database"}, "values": {"filled_shells": {"Y 4d": {"electrons_per_atom": 2.3, "centre_eV": -2.87, "lower_mark_eV": -5.3, "upper_mark_eV": -0.5}, "Rh 4d": {"electrons_per_atom": 8.6, "centre_eV": -1.72, "lower_mark_eV": -3.9, "upper_mark_eV": -0.7}, "Cu 3d": {"electrons_per_atom": 9.7, "centre_eV": -3.2, "lower_mark_eV": -4.4, "upper_mark_eV": -1.9}}, "states_at_the_fermi_level_per_eV_per_atom": 0.57, "mean_states_per_eV_per_atom_in_ranges_from_the_fermi_level": {"−1.5 to 0 eV": 1.08, "−0.3 to 0 eV": 0.51, "0 to 0.3 eV": 0.7, "0 to 1.5 eV": 0.43}, "shares_at_the_fermi_level_percent": {"Y 4d": 31, "Rh 4d": 23, "Cu 3d": 15, "the rest": 31}, "states_at_the_fermi_level_per_eV_per_atom_of_its_element": {"Y 4d": 1.06, "Rh 4d": 0.77, "Cu 3d": 0.13}}, "ground_state": {"method": "r²SCAN", "program": "our DFT code", "energy_above_hull_meV_per_atom": 57, "magnetic_order": "none"}, "notes_on_the_results": {"notes": ["Within 1.5 eV of the Fermi level the density of states, per eV and atom and averaged over about 0.1 eV, is highest (2.95) at −1.25 eV. It stays above half of that from −1.43 to −0.98 eV. Within 1.5 eV of the Fermi level it is lowest (0.11) at the upper end of that range.", "The remaining notes are on the crystal's structure and ground state.", "The crystal lies 57 meV per atom above another structure of this formula, one built by analogy with a form of LaNi₄Rh, in space group Cmmm."]}, "run_times": {"this_property": ["Our DFT code, r²SCAN single point with density of states (6 atoms, 9×9×9 k-mesh, 16×16×16 k-mesh for the density of states): 39 s on 4 vCPUs (Intel Xeon)."]}}